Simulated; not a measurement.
{"formula": "PtRh3Se8", "space_group": "C2/m", "property": "plasma frequency and Fermi velocity", "method": {"name": "r²SCAN+rVV10", "program": "The DFT code and BoltzTraP2 26.3.1", "known_error": "In our tests on 28 metals, its plasma frequencies missed the measured ones by 13% in the median and were mostly too high, most of all in the magnets Fe and FeSn, at 1.7 and 2.6 times the measured."}, "notes": ["BoltzTraP2 interpolated the bands from 686 irreducible k-points. The sums over the Fermi surface are at 300 K, without spin–orbit coupling. The plasma frequency is Drude's, unscreened. All electrons are taken to have one mean free path λ, which isn't calculated. Correlations that make electrons heavier are left out."], "structure": {"cell": {"a": 10.055, "b": 7.341, "c": 8.148, "beta": 128.42}, "sites": [["Pt", "2a", 0, 0, 0], ["Rh", "2b", 0, 0.5, 0], ["Rh", "4f", 0.25, 0.25, 0.5], ["Se", "4i", 0.039, 0, 0.3345], ["Se", "4i", 0.4628, 0, 0.6689], ["Se", "8j", 0.214, 0.2524, 0.1709]], "relaxed_in": "r²SCAN+rVV10", "starting_structure": "a calculated one from the Alexandria database"}, "values": {"plasma_frequency_eV": 3.93, "rms_fermi_velocity_1e5_m_per_s": 5.04, "resistivity_times_mean_free_path_1e-16_ohm_m2": 17.7, "lowest_plasma_frequency_eV": 3.24, "highest_plasma_frequency_eV": 4.26, "resistivity_times_mean_free_path_along_best_axis_1e-16_ohm_m2": 15.6, "resistivity_times_mean_free_path_along_worst_axis_1e-16_ohm_m2": 24.0}, "ground_state": {"method": "r²SCAN+rVV10", "program": "dft", "energy_above_hull_meV_per_atom": 47, "magnetic_order": "none"}, "notes_on_the_results": {"notes": ["The plasma frequency is 4.26 eV along b, 4.22 at 17° from [101] and 3.24 at 2° from [10−1], with a root mean square of 3.93. On their own k-mesh, these sums have 0.46 states per eV and atom at the Fermi level.", "The resistivity times λ is 24.0 × 10⁻¹⁶ Ω m² at 19° from a and 15.6 across that direction, with a harmonic mean of 17.7."]}, "run_times": {"this_property": ["r²SCAN+rVV10 single point with band energies, 5 runs (12 atoms, 189 k-points): from 21 s (bands at 97 k-points) to 40 s (bands at 686 k-points) on 16 vCPUs, summing to 2.4 min.", "BoltzTraP2, band interpolation and Boltzmann transport, 3 runs (12 atoms, 6 bands): from 5 s (97 irreducible k-points) to 6 s (250 irreducible k-points) on 4 vCPUs (AMD EPYC), summing to 16 s.", "Together these used 39 vCPU-minutes."]}}